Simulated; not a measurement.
{"film": "amorphous InGaZnO₄ of low density (5.53 g/cm³)", "defect": "one added H", "series": "Added H atoms in amorphous InGaZnO₄ of low density (5.53 g/cm³), from site to site", "method": "Plane-wave PAW DFT in our DFT code, at the one k-point (¼, ¼, ¼) and at the film's own fixed lattice. r²SCAN found the structures, with the middle of a smooth cutoff at 330 eV in the searches and then at 540 eV. HSE06, DD-PBE0 and HISS are single points at those structures, at 510 eV. DD-PBE0 has 1/ε∞ = 0.292 of exact exchange, by the film's calculated ε∞, and HISS is a double range-separated hybrid. An even number of electrons was relaxed without spin, and then tested for a lower magnetic state in r²SCAN, but in the hybrids only at saddles with a narrow gap. \"HSE06, relaxed\" is no single point, but has each structure converged again in HSE06. At each charge DFT relaxed starting structures about the site, and for a full shell that stayed there a learned potential proposed more. The lowest form at the site was taken, which needn't be the lowest in the cell. Where hops were searched, it then settled, step by step, into any lower minimum that it reaches with its electrons kept, either over less than 0.2 eV or, if that minimum is no hop away, by a way no higher than its lowest hop. Values are for the settled form unless they say otherwise. H was searched throughout one sphere, of radius 3.5 Å about an O, so its forms lie at different places. At +1 it's a hydroxyl. At −1 it was searched as H⁻ on metal, and separately as a hydroxyl beside two electrons that metals trap within 4.2 Å of the H, and a level takes the lower of those in each method unless it says otherwise. That second search mostly began by drawing two metals together as the O between them made way. It had no learned potential, hops or settling, so how fast its form arises is unknown, and charge 0 wasn't started from it. A formation energy has the Fermi level at the conduction edge, counts O from ½O₂ and H from ½H₂ at rest, and has Kumagai and Oba's correction for a charge's images. A level (q/q′) is the Fermi level at which those charges tie. Levels are counted from the same method's conduction edge in the perfect cell, with its atoms at rest, so a negative one is in the gap and a positive one in the band. That edge is at Γ, from a 2×2×2 mesh. Electrons that spread over more than a quarter of the atoms are the band's, and give no value. Atoms' shares and charges, lengths and harmonic wavenumbers are r²SCAN's. A free energy adds the ideal gas and three modes for each atom that comes or goes, and no other change in the film's vibrations or edges. To see whether the glass itself had relaxed, each full shell's form was undone, with any missing O put back in the best of up to 25 holes. A form one hop away wasn't, and may include such a gain. It's the end of one of the lowest few hops, and others may end lower. In, Ga and Zn count as bonded to O within 2.65, 2.35 and 2.5 Å, and to H within 2.45, 2.2 and 2.25. A bond to O is broken or made if it passes that by 0.15 Å on both sides. Coordinates are in Å from the O, the vacant site, the H or the middle of two H.", "film's_making": "The film is modelled by 8 cubic, periodic and stoichiometric cells of 168 atoms, with no surface and no hydrogen of their own. A learned potential cooled each from a melt, at 10 K/ps from 1,900 to 700 K, in a swollen box that it then released, which left it less dense, with wider voids. r²SCAN relaxed the cells to zero pressure, though a cube keeps a shear stress of about 1 GPa, and aged them: it put a vacancy (neutral, and +2) or a proton at each O, or a hydride beside each metal atom, relaxed, undid that and relaxed again, and kept any form that was over 0.04 eV lower with no O–O or metal–metal bond. A wider search can still find lower ones. A sputtered or ALD film isn't made so, and its structure may differ.", "known_errors": "At 34 sites r²SCAN's search was repeated with twice the effort and another seed. Of their 60 forms, 49 kept their energy within 0.05 eV. Seven came out lower, by up to 0.4 eV (about 30% of r²SCAN's gap), and four higher, by up to 0.75. Forms in five compositions were relaxed again in cells eight times as large, in r²SCAN at the lower cutoff and with no new search. Some bare vacancies then gave their electrons to the band, and fell by 0.4 to 1.5 eV (30% of r²SCAN's gap or more), so the small cell can hold forms that a film wouldn't. They were all three neutral ones whose filled level lay within 0.3 eV of the conduction edge, three of 13 from there to 0.7, and seven of nine at +1 within 0.6, but none of 13 deeper forms. With electrons kept at the defect, 39 levels moved by 0.05 eV (root mean square; 4% of that gap), and 81 formation energies by 0.06, but 20 others, in which more than five atoms move over 0.5 Å, by 0.18 (15%). At the same structures, 16 r²SCAN levels differed in VASP by 0.04 eV, and 40 formation energies by 0.07 (root mean squares; 3 and 5% of the gap). From each method's conduction edge, 29 levels lay on average 0.57 eV higher in r²SCAN than in the RPA with G₀W₀'s edge, and 0.40 higher in HSE06 (19 and 14% of G₀W₀'s gap). DD-PBE0's and HISS's differed from the RPA's by 2 and 5% of it (root mean squares), though their gaps are 17% wider. Those tests were made before the hydroxyl was searched at −1. With about twice the starts its energy stayed within 0.05 eV at 17 of 24 sites, fell at six, by up to 0.3 eV (about 25% of r²SCAN's gap), and rose at one, by 0.4. A site then also starts from the whole cell's other minima, which lowered about one in eight, by a median of 0.3 eV and up to 1.2. Others may be missed by as much. In cells eight times as large, 20 forms with two electrons trapped beside one H were relaxed again too. Five of the nine whose filled level lay over r²SCAN's conduction edge or within 0.3 eV of it gave them to the band, but none of 11 deeper ones. With their electrons kept, their levels moved by 0.05 eV (root mean square; 3% of r²SCAN's gap). With the hydroxyl, 13 r²SCAN levels differed in VASP by 0.02 eV (2% of the gap), and 11 lay on average 0.57 eV over the RPA's, HSE06's 0.36 over, DD-PBE0's 0.04 under and HISS's 0.06 over (19, 12, 1 and 2% of G₀W₀'s gap). The correction for images puts its whole charge at the H, which by a model of two point charges lowers its level by about 0.02 eV.", "lab_check": "We found no measured thermodynamic level or formation energy of this defect in an amorphous film, so those and their trends with composition are unchecked. r²SCAN and HSE06 make H a shallow donor in crystalline ZnO, In₂O₃ and β-Ga₂O₃, as H or muonium is observed to be, while DD-PBE0 and HISS put its (+1/−1) level 0.3 eV under β-Ga₂O₃'s conduction edge. In dense amorphous InGaZnO₄ each method makes the lowest H⁺ stabler than the lowest H⁻ up to the conduction edge, in all eight cells, and in HSE06 no neutral atom was stable at any of 58 sites, as measured carriers and muons imply. A hydroxyl beside two trapped electrons, which was searched after that check, is stabler than the cell's lowest H⁺ at the edge in one of them in DD-PBE0 and HISS, and in none in r²SCAN or HSE06. With no bar set, H⁻'s filled level there (at the 50 or so sites where it stood out from the valence band) was on average 27% shallower in HSE06 than a measured state that grows with H but may be OH's, and 3 to 6% deeper in HISS and DD-PBE0. Five of hydrogen's harmonic wavenumbers in crystalline ZnO and In₂O₃ were 5.3% from measured ones in r²SCAN (root mean square, with the stretches' anharmonicity taken out), which just misses our bar of 5%. HSE06's gap of amorphous InGaZnO₄ is 21% under measured ones, and DD-PBE0's and HISS's are 8 to 9% over.", "cell": {"atoms": "In24 Ga24 Zn24 O96", "side_Å": 12.94, "film's_density_g/cm³": 5.53}, "site": "cell 2, site 116, an O that was chosen at random, apart from its cell's others", "cell's_gap_eV": {"r²SCAN": 1.25, "HSE06": 2.41, "DD-PBE0": 3.51, "HISS": 3.3, "HSE06, relaxed": 2.49}, "calculated_static_permittivity_in_the_correction": 11.0, "charges": [{"charge": "+1", "starting_structures": "56, of which 5 went to another place or bonding", "hydrogen_is": "a hydroxyl", "hydrogen": [{"nearest_O_Å": 0.967, "next_O_Å": 2.46, "between_those_O_Å": 2.98, "nearest_O's_metals": "Ga at 1.98 Å (5 O), Zn at 2.04 Å (5 O), Ga at 2.26 Å (5 O)", "Bader_charge_e": 0.59}], "from_the_chosen_site_Å": 3.04, "film's_change": {"furthest_move": "Zn by 0.26 Å"}, "atoms_within_3.5_Å_xyz": "H 0.00 0.00 0.00; O -0.67 0.52 -0.46; Zn 0.11 0.48 -2.35; O 2.21 0.12 -1.07; O 1.29 1.90 1.01; Ga -2.56 0.13 0.01; Ga -0.50 2.48 0.67; O 1.98 -1.42 1.77; O -2.12 1.76 1.36; In 2.95 0.42 1.01; O -0.45 -1.35 -2.87; Zn 0.94 -2.82 1.23; O -2.88 -1.40 -1.04; O -2.99 -0.72 1.59", "H's_wavenumbers_cm⁻¹": [3728, 853, 666], "formation_energy_eV": {"r²SCAN": -0.92, "HSE06": -0.75, "DD-PBE0": -0.33, "HISS": -0.49, "HSE06, relaxed": -0.72}, "of_which_the_images'_correction_in_r²SCAN_eV": 0.12, "to_add_for_a_free_energy_eV": {"for its H, against 0.05 bar of H₂": {"100 °C": 0.44, "250 °C": 0.56}}}, {"charge": "0", "searched_without": "any start from the hydroxyl beside trapped electrons, which with one electron may be a form too, and the lowest", "starting_structures": "2, of which 1 gave electrons to the conduction band", "hydrogen_is": "H on metal", "hydrogen": [{"nearest_O_Å": 2.314, "its_metals": "Zn at 1.79 Å (5 O), Zn at 1.82 Å (3 O)", "Bader_charge_e": -0.21}], "from_the_chosen_site_Å": 2.65, "film's_change": {"furthest_move": "Zn by 0.35 Å"}, "formation_energy_eV": {"r²SCAN": 1.81, "HSE06": 2.18, "DD-PBE0": 2.24, "HISS": 2.36}}, {"charge": "−1", "searched_as": "H⁻ on metal", "starting_structures": "45, of which 9 went to another place or bonding and 1 gave electrons to the conduction band", "hydrogen_is": "H on metal", "hydrogen": [{"nearest_O_Å": 2.554, "its_metals": "Zn at 1.60 Å (3 O), Zn at 2.04 Å (5 O)", "Bader_charge_e": -0.43}], "from_the_chosen_site_Å": 2.68, "film's_change": {"furthest_move": "Zn by 0.63 Å", "move_over_0.5_Å": "1 Zn"}, "atoms_within_3.5_Å_xyz": "H 0.00 0.00 0.00; Zn 1.04 -0.89 -0.82; Zn -0.16 -1.06 1.74; O -1.33 0.56 2.11; Zn -1.52 1.98 0.80; O -2.53 0.81 -0.60; O 1.00 -2.43 0.78; O 2.75 -0.06 -0.43; O -1.84 -2.11 0.81; O 1.49 0.16 2.66; O 0.50 -2.31 -1.97; Ga -2.97 -0.83 0.07; Ga 2.82 0.38 1.43; Ga -1.84 1.60 -2.15; O -0.06 2.07 -2.52; Ga -0.03 1.46 3.03; In -0.60 -3.31 -0.46; O 0.38 2.86 1.89", "H's_wavenumbers_cm⁻¹": [1671, 644, 542], "highest_filled_Kohn–Sham_level_with_over_8%_on_H,_where_near_or_over_the_valence_edge_eV": {"r²SCAN": -0.71, "HSE06": -1.65, "DD-PBE0": -2.71, "HISS": -2.41, "HSE06, relaxed": -1.68}, "formation_energy_eV": {"r²SCAN": 1.09, "HSE06": 0.97, "DD-PBE0": 0.51, "HISS": 0.65, "HSE06, relaxed": 0.94}, "of_which_the_images'_correction_in_r²SCAN_eV": 0.15, "to_add_for_a_free_energy_eV": {"for its H, against 0.05 bar of H₂": {"100 °C": 0.29, "250 °C": 0.41}}}, {"charge": "−1", "searched_as": "a hydroxyl beside two trapped electrons", "starting_structures": "97, of which 45 gave electrons to the conduction band, 18 went to another place or bonding and 6 trapped their charge elsewhere in the film", "hydrogen_is": "a hydroxyl", "hydrogen": [{"nearest_O_Å": 0.974, "next_O_Å": 1.8, "between_those_O_Å": 2.71, "nearest_O's_metals": "Zn at 1.99 Å (4 O), Zn at 2.05 Å (4 O), In at 2.50 Å (4 O)", "Bader_charge_e": 0.59}], "trapped_electrons": {"of_the_highest_filled_level": "In with 4 O has 19% (and gains 0.62 e), In with 4 O has 14% (and gains 0.52 e)", "closest_of_those_metals": "In–In at 2.86 Å, against 3.75 in the perfect film"}, "from_the_chosen_site_Å": 3.31, "film's_change": {"furthest_move": "O by 2.13 Å", "move_over_0.5_Å": "2 O, 1 Zn and 1 In", "bonds_broken": "2 In–O", "bonds_made": "1 Zn–O"}, "atoms_within_3.5_Å_xyz": "H 0.00 0.00 0.00; O -0.25 -0.65 0.68; O 0.33 0.53 -1.69; O 2.31 0.01 0.89; Zn -1.95 -1.56 0.16; Zn -1.32 0.32 2.15; In 1.86 -1.75 -0.10; Ga -1.47 0.35 -2.23; Ga 1.01 2.27 -1.44; O -2.05 -1.37 -1.79; O -0.14 1.68 2.77; O -2.91 -0.44 1.38; O 0.17 3.27 -0.12", "H's_wavenumbers_cm⁻¹": [3530, 963, 795], "trapped_electrons'_Kohn–Sham_level_eV": {"r²SCAN": -0.76, "HSE06": -1.46, "DD-PBE0": -2.45, "HISS": -2.05, "HSE06, relaxed": -1.5}, "formation_energy_eV": {"r²SCAN": 0.65, "HSE06": 0.36, "DD-PBE0": -0.07, "HISS": 0.15, "HSE06, relaxed": 0.33}, "of_which_the_images'_correction_in_r²SCAN_eV": 0.11, "to_add_for_a_free_energy_eV": {"for its H, against 0.05 bar of H₂": {"100 °C": 0.44}}, "relaxed_at_+1,_in_r²SCAN_at_the_lower_cutoff": {"over_the_form_given_at_+1_eV": 0.46, "film's_furthest_atom_from_its_first_place_Å": 0.65}}], "level_(+1/−1)_from_the_conduction_edge_eV": {"r²SCAN": 0.79, "HSE06": 0.56, "DD-PBE0": 0.13, "HISS": 0.32, "HSE06, relaxed": 0.52}, "that_level_with_each_form_at_−1_eV": {"searched as H⁻ on metal": {"r²SCAN": 1.01, "HSE06": 0.86, "DD-PBE0": 0.42, "HISS": 0.57, "HSE06, relaxed": 0.83}, "searched as a hydroxyl beside two trapped electrons": {"r²SCAN": 0.79, "HSE06": 0.56, "DD-PBE0": 0.13, "HISS": 0.32, "HSE06, relaxed": 0.52}}, "stable_charge_at_the_conduction_edge,_before_any_hop": {"r²SCAN": "+1", "HSE06": "+1", "DD-PBE0": "+1", "HISS": "+1", "HSE06, relaxed": "+1"}, "those_methods_agree_on_it": true, "notes": ["At charge 0, in relaxed HSE06, the electrons lie in the conduction band, so there is no value.", "At charge 0, the program warns of gap_may_close in relaxed HSE06.", "At charge 0, relaxing in HSE06 led to another structure, with a move of 1.7 Å, so that has no value."], "note_on_the_runs": "A run of rough relaxations has up to four, with the time of all and the steps of the longest.", "run_times": ["rough r²SCAN relaxations of a search, in our DFT code, 32 runs (168 to 169 atoms): 52 to 512 s each on 8 vCPUs (AMD EPYC, Intel Xeon).", "relaxations with a learned potential, and not DFT, 2 runs (169 atoms): 5 to 6 s each on one shared H100.", "r²SCAN relaxation and single point, in our DFT code, 5 runs (168 to 169 atoms): 207 to 426 s each on 8 vCPUs (AMD EPYC, Intel Xeon).", "single points in HSE06, DD-PBE0, HISS, with the search for lower states, in our DFT code, 4 runs (168 to 169 atoms): 40 to 99 s each on one H200.", "HSE06 relaxation and single point, in our DFT code, 4 runs (168 to 169 atoms): 19 to 67 s each on one H200.", "r²SCAN force constants by finite differences, in our DFT code, 3 runs (169 atoms): 249 to 420 s each on 8 vCPUs (AMD EPYC).", "the molecule H₂ in each method, in our DFT code (2 atoms): 53 s on one H200.", "rough r²SCAN relaxations of a search, in our DFT code, 27 runs (168 to 169 atoms): 242 to 2,288 s each on 4 vCPUs (AMD EPYC, Intel Xeon).", "single points in HSE06, DD-PBE0, HISS, with the search for lower states, in our DFT code (169 atoms): 63 s on one H100.", "HSE06 relaxation and single point, in our DFT code (169 atoms): 37 s on one H100.", "single points in r²SCAN, HSE06, DD-PBE0, HISS, with the search for lower states, in our DFT code (168 atoms): 119 s on one H200.", "single points in HSE06, with the search for lower states, in our DFT code (168 atoms): 36 s on one H200."]}